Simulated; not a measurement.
{"formula": "Sc4Ge2O", "space_group": "I4/mmm", "property": "optical response and colour of a metal", "method": {"name": "r²SCAN", "program": "dft", "known_error": "In our tests on 21 metals, its reflectance near 633 nm missed the measured one by 4 percentage points in the median, but by 19 to 28 in copper, TiN and AuAl₂, and in an earlier test by 38 in VN."}, "notes": ["The spectrum is that of independent particles, without local fields or spin–orbit coupling. The free electrons' damping isn't calculated, but taken as 0.1 eV. The transitions between bands are smeared by 0.1 eV, and their lifetimes, which would smooth peaks and dips, are left out.", "A reflectance is a flat surface's at normal incidence, and the colour is that of its mirror reflection in daylight. They and ε are means over polarisations. The film is free-standing and has that mean ε, and the sunlight is AM1.5G. The sphere is far smaller than the wavelength, and a value for a range is a mean over photon energy. The dip is the lowest clear local minimum from 390 to 750 nm, and its place is only rough.", "These are the figures of the magnetic order that is given, and can change much with that order. The plasma energy and colour can be far off if the moments are false.", "The lowest plasmon is taken as the first energy at which ε₁ rises through zero with an ε₂ under 2, or under 5 if that zero is sharp. The strongest peak of energy loss can lie far higher. Over 8 eV ε₁ often grazes zero, so the plasmon can be many eV wide, and another zero could have counted. Its energy hasn't been tested against measurement.", "The remaining notes are on the crystal's structure and ground state.", "r²SCAN can give a metal moments that are too large, or that the real one lacks, and can choose the wrong order."], "structure": {"cell": {"a": 4.156, "c": 14.691}, "sites": [["Sc", "4c", 0, 0.5, 0], ["Sc", "4e", 0, 0, 0.1728], ["Ge", "4e", 0, 0, 0.3618], ["O", "2a", 0, 0, 0]], "relaxed_in": "r²SCAN", "starting_structure": "a calculated one from the Alexandria database"}, "values": {"unscreened_plasma_energy_of_free_electrons_eV": 2.59, "least_unscreened_plasma_energy_over_polarisations_eV": 2.28, "polarisation_of_plasmon_and_onset": "across c", "lowest_plasmon_eV": 9.37, "interband_onset_eV": null, "reflectance_percent": {"450 nm": 41, "550 nm": 46, "633 nm": 42, "650 nm": 42}, "permittivity_at_633_nm": {"ε1": 7.9, "ε2": 14}, "dip_in_reflectance": {"wavelength_nm": 720, "reflectance_percent": 41}, "interband_ε2": {"0.5 eV": 41, "0.75 eV": 20, "1 eV": 13, "1.25 eV": 14, "1.5 eV": 13, "2 eV": 14, "3 eV": 10, "5 eV": 7.4}, "colour_CIELAB": {"L*": 73, "a*": -3, "b*": 4, "C*": 5}, "sunlight_absorbed_by_an_opaque_piece_percent": 55, "daylight_through_a_10_nm_film_percent": 29, "width_of_hyperbolic_range_eV": 0.0, "absorption_of_a_small_sphere_in_water_um2_per_um3": {"400 to 700 nm": 16, "700 to 1350 nm": 6.9}, "mean_interband_ε2_from_800_to_2500_nm": 18}, "ground_state": {"method": "r²SCAN", "program": "dft", "energy_above_hull_meV_per_atom": 99, "magnetic_order": "ferromagnetic"}, "notes_on_the_results": {"notes": ["The free electrons' plasma energy is 2.59 eV (2.7 across c and 2.3 along c). The plasmon is given for light polarised across c, where the crystal conducts best. That polarisation's ε₁ first rises through zero at 1.04 eV, but with an ε₂ of 14 that is too damped to count as a plasmon. The lowest zero that is sharp, or has little loss, is the plasmon at 9.37 eV.", "For light polarised across c, the ε₂ of the transitions between bands is already over 1 at 0.3 eV, the lowest energy that is looked at, so no onset is given. A clear window, in which it stays under 1 just above the plasmon, is looked for only where the plasmon lies under 5 eV.", "The absorption of a small sphere of it in water has no strong, clear peak between 0.5 and 5 eV, but rises to 56 μm² per μm³ by 5 eV. The sphere's plasmon needs ε₁ near −3.5 and a small ε₂.", "From 4.03 eV to 5.44 eV, ε₁ is negative for one polarisation and positive for another, and that is the widest of several such stretches. But to count as hyperbolic it has to be larger in size than ε₂ in both, and no such range is 0.05 eV wide. Within that stretch it comes nearest at 4.64 eV, where ε is −1.9 + 8.5i across c and 2.3 + 8.2i along c."]}, "run_times": {"this_property": ["r²SCAN single point with independent-particle optics (7 atoms, 800 k-points, 58 empty bands, spin-polarised): 26 min on 4 vCPUs (AMD EPYC)."]}}